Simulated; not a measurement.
{"formula": "BaTiO3", "space_group": "P4mm", "property": "the gap in a hybrid whose exact exchange follows the crystal's screening at every distance", "method": {"name": "a range-separated dielectric-dependent hybrid, starting from the crystal as relaxed in r²SCAN", "program": "dft", "run_in": "DD-RSH-CAM with spin–orbit coupling", "in_general": "DD-RSH-CAM (Chen et al., 2018, Phys. Rev. Materials 2, 073803) has full exact exchange at short range, and at long range a share 1/ε∞, by r²SCAN. Elements beyond Ni bring spin–orbit coupling, except beside some lanthanides. Zero-point motion is omitted. On 37 semiconductors without O or Cu, at measured cells, its mean error was 0.16 eV, and plain HSE06's 0.22. Many oxides' gaps are 0.5 to 1 eV too wide. The DFT code gives the permittivity, the screening and the levels. Our own scripts fit the range, and find the band edges, taking levels between the k-mesh's points from a like hybrid of shorter range.", "caveats": ["Where a band edge is made of d levels whose shell isn't full, DD-RSH-CAM's gap can be far too wide: by 1 to 3 eV in the monoxides from MnO to NiO (Liu et al., 2020, J. Phys.: Condens. Matter 32, 015502). In our tests it is 0.7 eV too wide in TiO₂, whose shell is empty, and in LiCoO₂, whose cobalt has no moment, it is 6.5 eV where HSE06 gives 4.2."]}, "notes": ["The DFT code calculated the crystal as relaxed in r²SCAN, with no atom moved, and made its orbitals self-consistent in the dielectric-dependent hybrid DD-RSH-CAM. Here its share of exact exchange falls from 100% at short range to 18.3% at long range, and the rest is PBE's. The share is half way down when two electrons are 0.33 Å apart.", "Where a band edge is made of d levels whose shell isn't full, DD-RSH-CAM's gap can be far too wide: by 1 to 3 eV in the monoxides from MnO to NiO (Liu et al., 2020, J. Phys.: Condens. Matter 32, 015502). In our tests it is 0.7 eV too wide in TiO₂, whose shell is empty, and in LiCoO₂, whose cobalt has no moment, it is 6.5 eV where HSE06 gives 4.2."], "values": {"band_gap_by_DD-RSH-CAM_in_eV": 4.28, "excess_of_the_least_direct_gap_over_the_band_gap_by_DD-RSH-CAM_in_eV": 0.41, "electronic_permittivity_by_r²SCAN": 5.46, "inverse_range_of_the_screening_in_Å⁻¹": 1.44}, "structure": {"cell": {"a": 3.972, "c": 4.113}, "sites": [["Ba", "1a", 0, 0, 0], ["Ti", "1b", 0.5, 0.5, 0.4819], ["O", "1b", 0.5, 0.5, 0.0391], ["O", "2c", 0.5, 0, 0.5221]], "relaxed_in": "r²SCAN", "starting_structure": "a measured one from the Crystallography Open Database"}, "notes_on_the_results": {"notes": ["The share at long range is the inverse of the electronic permittivity, which by perturbation theory in r²SCAN is 5.46, the mean of the principal values 4.99, 5.69 and 5.69.", "The inverse range, μ = 1.44 Å⁻¹, is fitted to the screening, as calculated at 252 wavevectors in the random-phase approximation on r²SCAN's bands.", "Band gap in DD-RSH-CAM, with spin–orbit coupling: 4.28 eV, indirect, from A to Γ. The least direct gap is 4.69 eV, at Γ. Without the coupling the band gap is the same."]}, "run_times": {"this_calculation": ["r²SCAN DFPT permittivity and Born charges with their ground state (5 atoms, 250 k-points, 360-point k-mesh for the field's response in a reduced basis): 79 s on 4 vCPUs (AMD EPYC).", "RPA@r²SCAN dielectric matrix at one q-point with its ground state (5 atoms, 8 k-points, 582 empty bands, 150 eV screening cutoff): 7 s on 4 vCPUs (Intel Xeon).", "DD-RSH-CAM single point (5 atoms, 128 k-points): 6 s on 16 vCPUs (AMD EPYC).", "r²SCAN+SOC single point with band energies (5 atoms, 5×5×5 k-mesh, with a search for the band edges over many further k-points): 34 s on 4 vCPUs (Intel Xeon).", "DD-RSH-CAM+SOC single point (5 atoms, 128 k-points): 29 s on 16 vCPUs (AMD EPYC).", "Together these used 17 vCPU-minutes."]}}